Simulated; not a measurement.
{"formula": "RhPt4Cu7", "space_group": "P-3m1", "property": "orbital make-up of the electronic states", "method": {"name": "r²SCAN, with Löwdin's projections of the states", "program": "our DFT code", "known_error": "In our tests on 61 crystals, our DFT code and VASP agreed within 0.05 eV on a centre and 1 point on a share nine times in ten, but another choice of orbitals often changes a share by 10 to 60% of itself, and typically moves a centre by 0.1 eV, or by 0.3 for an early metal's d and 0.7 for a metal's p."}, "notes": ["Our DFT code projects the states on free atoms' orbitals, made orthogonal by Löwdin's method, and our own script averages over energy, so counts and shares are approximate.", "A shell's centre is the mean energy of the middle 80% of its filled states, over all its element's atoms, and its marks are the means around their 10% and 90% points. Its count includes its share of the bonds, so a formally empty shell has one too.", "Energies are from the Fermi level, and states are counted down to −12 eV. A shell may have gaps between its marks, so its centre is a mean and needn't be a level. Weight in a distant band can pull a mark far out, and the centre too.", "Densities of states are of both spins, and are converged to about 5%, except beside narrow peaks and in dips. Those at the Fermi level are averaged over about 0.1 eV, so beside a steep edge they take in its tail.", "The rest of the states lies in shells that aren't named, such as most elements' outer s, or in no orbital, as between the atoms. Most metals' empty p shells aren't projected on, so their neighbours' counts and shares take in part of that weight.", "These states are calculated without spin–orbit coupling, which would split Pt 5d.", "The remaining notes are on the crystal's structure and ground state.", "The magnetic orders were compared without spin–orbit coupling, which is strong on Rh, and can change which is lowest."], "caution": "The crystal's structure or ground state is in some doubt; see the notes after the results.", "values": {"filled_shells": {"Rh 4d": {"electrons_per_atom": 8.3, "centre_eV": -2.61, "lower_mark_eV": -4.9, "upper_mark_eV": -0.4}, "Pt 5d": {"electrons_per_atom": 9.1, "centre_eV": -3.65, "lower_mark_eV": -6.2, "upper_mark_eV": -1.0}, "Cu 3d": {"electrons_per_atom": 9.8, "centre_eV": -2.58, "lower_mark_eV": -4.2, "upper_mark_eV": -1.3}}, "states_at_the_fermi_level_per_eV_per_atom": 0.47, "mean_states_per_eV_per_atom_in_ranges_from_the_fermi_level": {"−1.5 to 0 eV": 1.17, "−0.3 to 0 eV": 0.51, "0 to 0.3 eV": 0.46, "0 to 1.5 eV": 0.36}, "shares_at_the_fermi_level_percent": {"Pt 5d": 35, "Rh 4d": 26, "Cu 3d": 17, "the rest": 21}, "states_at_the_fermi_level_per_eV_per_atom_of_its_element": {"Rh 4d": 1.49, "Pt 5d": 0.5, "Cu 3d": 0.14}}, "structure": {"cell": {"a": 2.687, "c": 25.324}, "sites": [["Rh", "1a", 0, 0, 0], ["Pt", "2d", "1/3", "2/3", 0.1678], ["Pt", "2d", "1/3", "2/3", 0.4152], ["Cu", "1b", 0, 0, 0.5], ["Cu", "2c", 0, 0, 0.253], ["Cu", "2d", "1/3", "2/3", 0.6701], ["Cu", "2d", "1/3", "2/3", 0.9175]], "relaxed_in": "r²SCAN", "starting_structure": "a calculated one from the Alexandria database"}, "ground_state": {"method": "r²SCAN", "program": "our DFT code", "energy_above_hull_meV_per_atom": 53, "magnetic_order": "ferromagnetic", "kind_of_order_is_decided_in_this_method": false}, "notes_on_the_results": {"notes": ["Within 1.5 eV of the Fermi level the density of states, per eV and atom and averaged over about 0.1 eV, is highest (2.30) at the lower end of that range. Within 1.5 eV of the Fermi level it is lowest (0.31) at the upper end of that range.", "The remaining notes are on the crystal's structure and ground state.", "The magnetic order is undecided, since the lowest states are too close to rank with confidence. DFT often gives a metal weak moments that the real one lacks, so this one's may not be real."]}, "run_times": {"this_property": ["Our DFT code, r²SCAN single point with density of states, 3 runs (12 atoms, 2,352-point k-mesh for the density of states, spin-polarised): from 2.0 min (675 k-points) to 3.0 min (1,587 k-points) on 16 vCPUs (Intel Xeon), summing to 7.9 min."]}}